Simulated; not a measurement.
{"formula": "C15H15FN4O2S2", "space_group": "P-1", "property": "refractive index and optical absorption", "method": {"name": "r²SCAN+rVV10 by independent particles, moved to HSE06's gap, without excitons, local fields, phonons or spin–orbit coupling", "program": "dft", "known_error": "In our tests on three crystals of molecules or rare-gas atoms the refractive index was 6 to 9% too high, partly because their relaxed cells are denser than the measured ones."}, "notes": ["Local fields, which are strong in a molecule or a molecular ion, would lower the index most along its bonds, and can halve the birefringence, though they hardly changed a carbonate's.", "The onsets rest on HSE06's gap, which is too narrow in such crystals, and leave out excitons, which lower a real edge and so take back much of that error, or reverse it. In our two tests, that gap lay 0.3 and 0.4 eV above the measured edge of absorption.", "Coordinates of k are in the reciprocal axes of the conventional cell.", "The remaining notes are on the crystal's structure and ground state.", "In a crystal of molecules, the gap in r²SCAN+rVV10 was typically 35 to 45% narrower than by G₀W₀ in our tests."], "values": {"refractive_index_at_long_wavelengths": 1.78, "electronic_permittivity": 3.17, "refractive_index_at_589_nm": 1.83, "refractive_index_at_589_nm_by_polarisation": {"at 40° from a": 1.74, "at 34° from c": 1.83, "at 8° from b": 1.91}, "birefringence_at_long_wavelengths": 0.148, "birefringence_at_589_nm": 0.174, "abbe_number": 21, "onset_of_direct_absorption_at_1_per_μm_eV": 3.75, "onset_above_band_gap_eV": 0.04, "onset_of_direct_absorption_at_10_per_μm_eV": 4.24, "direct_absorption_at_589_nm_per_μm": 0, "efficiency_of_an_ideal_solar_cell_0.5_μm_thick_by_direct_absorption_percent": 0.3}, "structure": {"cell": {"a": 7.344, "b": 7.65, "c": 15.44, "alpha": 79.59, "beta": 84.56, "gamma": 68}, "sites": [["C", "2i", 0.0359, 0.2681, 0.3418], ["C", "2i", 0.1574, 0.7008, 0.0517], ["C", "2i", 0.1848, 0.6269, 0.533], ["C", "2i", 0.2163, 0.7138, 0.9635], ["C", "2i", 0.1827, 0.5215, 0.0987], ["C", "2i", 0.2935, 0.5572, 0.9199], ["C", "2i", 0.2693, 0.801, 0.6304], ["C", "2i", 0.2609, 0.7392, 0.4568], ["C", "2i", 0.2606, 0.3597, 0.0569], ["C", "2i", 0.2806, 0.2526, 0.723], ["C", "2i", 0.3129, 0.3797, 0.967], ["C", "2i", 0.296, 0.1654, 0.1037], ["C", "2i", 0.3029, 0.1327, 0.2053], ["C", "2i", 0.3364, 0.9082, 0.5496], ["C", "2i", 0.4433, 0.7724, 0.2387], ["H", "2i", 0.0606, 0.6012, 0.5126], ["H", "2i", 0.0947, 0.829, 0.0814], ["H", "2i", 0.1313, 0.3144, 0.7005], ["H", "2i", 0.1395, 0.8675, 0.4286], ["H", "2i", 0.1381, 0.5087, 0.1679], ["H", "2i", 0.2117, 0.895, 0.6796], ["H", "2i", 0.2154, 0.0399, 0.524], ["H", "2i", 0.3352, 0.5751, 0.8507], ["H", "2i", 0.3006, 0.4892, 0.5546], ["H", "2i", 0.3249, 0.6496, 0.4061], ["H", "2i", 0.3741, 0.2528, 0.936], ["H", "2i", 0.3421, 0.2381, 0.2307], ["H", "2i", 0.3171, 0.7477, 0.2215], ["H", "2i", 0.3929, 0.6768, 0.6587], ["H", "2i", 0.4546, 0.9465, 0.5677], ["O", "2i", 0.324, 0.0294, 0.067], ["O", "2i", 0.4107, 0.793, 0.4822], ["N", "2i", 0.1218, 0.7322, 0.6077], ["N", "2i", 0.3752, 0.0662, 0.7393], ["N", "2i", 0.3861, 0.3587, 0.7351], ["N", "2i", 0.4461, 0.9478, 0.237], ["S", "2i", 0.0575, 0.1571, 0.2459], ["S", "2i", 0.1947, 0.3638, 0.3617], ["F", "2i", 0.1975, 0.886, 0.9178]], "relaxed_in": "r²SCAN+rVV10", "starting_structure": "a measured one from the Crystallography Open Database"}, "ground_state": {"method": "r²SCAN+rVV10", "program": "dft", "energy_above_hull_meV_per_atom": 295, "magnetic_order": "none"}, "notes_on_the_results": {"notes": ["Every transition is moved up by 0.91 eV, which makes the least direct gap 3.75 eV, as in HSE06. The band gap in HSE06 is 3.71 eV, and without phonons nothing is absorbed between the two.", "The transition across r²SCAN+rVV10's least direct gap, at the zone-boundary point k = (0.5, 0.5, 0.5), is weak: its Kane energy 2|p|²/m is 0.06 eV, as a mean over polarisations. The first transition at that point whose mean Kane energy is 1 eV or more lies 1.15 eV higher.", "Some polarisation reaches 1 per μm at 3.75 eV, and at 4.16 eV all of them do, a spread of 0.42 eV. The first polarisation lies at 12° from c and the last at 39° from b, 56° apart. In between, the strongest absorption falls back to 1.5 per μm, at 3.94 eV.", "Up to 11 eV, the mean ε₂, smoothed by 0.1 eV, has peaks of 3.1 at 4.7 eV, 2.9 at 6.1 eV and 2.6 at 7.5 eV.", "The remaining notes are on the crystal's structure and ground state.", "Its volume ends 7% smaller than in the measured structure from which it began. The calculation leaves out thermal and zero-point expansion."]}, "run_times": {"this_property": ["HSE06 single point with band energies (78 atoms, 12 k-points, bands at 6 k-points): 38 s on 32 vCPUs (Intel Xeon).", "r²SCAN+rVV10 single point with independent-particle optics (78 atoms, 24 k-points, 12-point k-mesh for the optics, 316 bands, k·p interpolation between the k-points): 1.7 min on 16 vCPUs (Intel Xeon).", "r²SCAN+rVV10 single point with independent-particle optics (78 atoms, 24 k-points, 1 k-point for the optics, 110 empty bands): 53 s on 16 vCPUs (Intel Xeon).", "Together these used 61 vCPU-minutes."]}}